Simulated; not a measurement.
{"formula": "Zn2Fe3RhO8", "space_group": "R-3m", "property": "shifts of the vibrations at Γ with pressure", "method": {"name": "harmonic modes at Γ, from force constants by displacements in r²SCAN+U, in cells with 2% less and more volume, with the shape and atoms relaxed, in the same magnetic order", "program": "The DFT code, with our own scripts for the modes and their slopes", "known_error": "We haven't tested a magnet's slopes against measurement, but in 14 insulators without moments, half of 62 measured slopes, all under 10 cm⁻¹ per GPa, were met within 0.4."}, "notes": ["A Grüneisen parameter is −d ln ν/d ln V, and a slope is that times the frequency over the bulk modulus, both at zero pressure and 0 K.", "In our tests, two codes' Grüneisen parameters differed by up to 0.15 for lines above 170 cm⁻¹, and mostly by up to 0.4 for those from 90 to 150, and none under 90 was compared. For a line near 90 cm⁻¹ that pressure softens fast, they were −5.9 and −4.4.", "Polar modes are taken at their transverse frequencies.", "The remaining notes are on the crystal's structure and ground state.", "In our tests on oxides, the gap in r²SCAN with a U missed measured ones by 0.5 eV on average, and was about as often too wide as too narrow.", "r²SCAN+U can choose the wrong magnetic order, or give one to a crystal that really has none."], "values": {"highest_mode_slope_cm-1_per_GPa": 5.0, "highest_mode_gruneisen_parameter": 1.45, "least_gruneisen_parameter_of_modes_from_50_cm-1": -1.1, "modes": [{"frequency_cm-1": 130, "symmetry": "A1u", "allowed_in": "neither Raman nor infrared", "gruneisen_parameter": 0.2, "slope_cm-1_per_GPa": 0.2, "kinetic_energy_and_motion": "Fe 93%"}, {"frequency_cm-1": 143, "symmetry": "Eu", "allowed_in": "infrared", "gruneisen_parameter": 0.1, "slope_cm-1_per_GPa": 0.1, "kinetic_energy_and_motion": "Fe 64%, Zn 21%"}, {"frequency_cm-1": 147, "symmetry": "A2u", "allowed_in": "infrared", "gruneisen_parameter": -1.1, "slope_cm-1_per_GPa": -0.9, "kinetic_energy_and_motion": "Zn 41%, Rh 38%, O 18%"}, {"frequency_cm-1": 156, "symmetry": "Eu", "allowed_in": "infrared", "gruneisen_parameter": 0.0, "slope_cm-1_per_GPa": 0.0, "kinetic_energy_and_motion": "Fe 53%, Zn 21%"}, {"frequency_cm-1": 173, "symmetry": "Eg", "allowed_in": "Raman", "gruneisen_parameter": 1.26, "slope_cm-1_per_GPa": 1.1, "kinetic_energy_and_motion": "Zn 95%"}, {"frequency_cm-1": 180, "symmetry": "A1g", "allowed_in": "Raman", "gruneisen_parameter": 1.03, "slope_cm-1_per_GPa": 1.0, "kinetic_energy_and_motion": "Zn 92%"}, {"frequency_cm-1": 209, "symmetry": "Eu", "allowed_in": "infrared", "gruneisen_parameter": 1.2, "slope_cm-1_per_GPa": 1.3, "kinetic_energy_and_motion": "Fe 45%, Rh 35%"}, {"frequency_cm-1": 286, "symmetry": "A2u", "allowed_in": "infrared", "gruneisen_parameter": 1.27, "slope_cm-1_per_GPa": 1.9, "kinetic_energy_and_motion": "Fe 55%, Zn 28%"}, {"frequency_cm-1": 299, "symmetry": "Eu", "allowed_in": "infrared", "gruneisen_parameter": 1.58, "slope_cm-1_per_GPa": 2.5, "kinetic_energy_and_motion": "Fe 74%, Zn 19%"}, {"frequency_cm-1": 334, "symmetry": "Eg", "allowed_in": "Raman", "gruneisen_parameter": 1.34, "slope_cm-1_per_GPa": 2.4, "kinetic_energy_and_motion": "O 100%; stretches Fe–O"}, {"frequency_cm-1": 340, "symmetry": "A2g", "allowed_in": "neither Raman nor infrared", "gruneisen_parameter": 1.35, "slope_cm-1_per_GPa": 2.4, "kinetic_energy_and_motion": "O 100%; stretches Fe–O"}, {"frequency_cm-1": 356, "symmetry": "Eu", "allowed_in": "infrared", "gruneisen_parameter": 1.75, "slope_cm-1_per_GPa": 3.3, "kinetic_energy_and_motion": "O 78%, Fe 22%; stretches Fe–O"}, {"frequency_cm-1": 381, "symmetry": "A2u", "allowed_in": "infrared", "gruneisen_parameter": 1.02, "slope_cm-1_per_GPa": 2.0, "kinetic_energy_and_motion": "Fe 86%"}, {"frequency_cm-1": 395, "symmetry": "A1u", "allowed_in": "neither Raman nor infrared", "gruneisen_parameter": 1.49, "slope_cm-1_per_GPa": 3.1, "kinetic_energy_and_motion": "O 93%; stretches Fe–O"}, {"frequency_cm-1": 417, "symmetry": "Eg", "allowed_in": "Raman", "gruneisen_parameter": 1.57, "slope_cm-1_per_GPa": 3.5, "kinetic_energy_and_motion": "O 98%; stretches Fe–O"}, {"frequency_cm-1": 445, "symmetry": "Eu", "allowed_in": "infrared", "gruneisen_parameter": 1.34, "slope_cm-1_per_GPa": 3.1, "kinetic_energy_and_motion": "O 84%; stretches Fe–O"}, {"frequency_cm-1": 454, "symmetry": "A1g", "allowed_in": "Raman", "gruneisen_parameter": 2.02, "slope_cm-1_per_GPa": 4.8, "kinetic_energy_and_motion": "O 93%; stretches Zn–O and Fe–O"}, {"frequency_cm-1": 462, "symmetry": "A2u", "allowed_in": "infrared", "gruneisen_parameter": 1.39, "slope_cm-1_per_GPa": 3.4, "kinetic_energy_and_motion": "O 64%, Rh 26%"}, {"frequency_cm-1": 477, "symmetry": "Eu", "allowed_in": "infrared", "gruneisen_parameter": 1.19, "slope_cm-1_per_GPa": 3.0, "kinetic_energy_and_motion": "O 96%; stretches Fe–O"}, {"frequency_cm-1": 504, "symmetry": "Eg", "allowed_in": "Raman", "gruneisen_parameter": 1.35, "slope_cm-1_per_GPa": 3.6, "kinetic_energy_and_motion": "O 99%"}, {"frequency_cm-1": 536, "symmetry": "A2u", "allowed_in": "infrared", "gruneisen_parameter": 2.02, "slope_cm-1_per_GPa": 5.7, "kinetic_energy_and_motion": "O 82%; stretches Zn–O and Fe–O"}, {"frequency_cm-1": 567, "symmetry": "Eg", "allowed_in": "Raman", "gruneisen_parameter": 1.5, "slope_cm-1_per_GPa": 4.5, "kinetic_energy_and_motion": "O 99%; stretches Fe–O and Zn–O"}, {"frequency_cm-1": 570, "symmetry": "Eu", "allowed_in": "infrared", "gruneisen_parameter": 1.88, "slope_cm-1_per_GPa": 5.7, "kinetic_energy_and_motion": "O 84%; stretches Zn–O and Fe–O"}, {"frequency_cm-1": 576, "symmetry": "A1g", "allowed_in": "Raman", "gruneisen_parameter": 1.35, "slope_cm-1_per_GPa": 4.1, "kinetic_energy_and_motion": "O 99%"}, {"frequency_cm-1": 636, "symmetry": "A2u", "allowed_in": "infrared", "gruneisen_parameter": 1.63, "slope_cm-1_per_GPa": 5.5, "kinetic_energy_and_motion": "O 95%; stretches Fe–O and Zn–O"}, {"frequency_cm-1": 655, "symmetry": "A1g", "allowed_in": "Raman", "gruneisen_parameter": 1.45, "slope_cm-1_per_GPa": 5.0, "kinetic_energy_and_motion": "O 100%; stretches Zn–O and Fe–O"}], "bulk_modulus_GPa": 189, "percent_change_of_axes_for_1_percent_of_volume": {"a": 0.33, "c": 0.34}}, "structure": {"cell": {"a": 5.986, "c": 14.63}, "sites": [["Zn", "6c", 0, 0, 0.373], ["Fe", "9d", 0.5, 0, 0.5], ["Rh", "3a", 0, 0, 0], ["O", "6c", 0, 0, 0.2395], ["O", "18h", 0.155, 0.845, 0.0874]], "relaxed_in": "r²SCAN+U (U = 2.5 eV on Fe)", "starting_structure": "a guess, made by putting other elements into another crystal's structure, and relaxing or resizing it with learned potentials"}, "ground_state": {"method": "r²SCAN+U", "program": "dft", "energy_above_hull_meV_per_atom": 0, "magnetic_order": "antiferromagnetic"}, "notes_on_the_results": {"notes": ["A separate calculation of its harmonic spectrum, by frozen waves, found no imaginary mode at its own wavevectors."]}, "run_times": {"this_property": ["r²SCAN+U relaxation in a fixed cell, 5 runs (28 atoms, 196 k-points, spin-polarised): from 23 s (1 step) to 45 s (4 steps) on 16 vCPUs (AMD EPYC), summing to 3.0 min.", "r²SCAN+U finite-difference Γ-point phonons with their ground state, 3 runs (28 atoms, 108 k-points, spin-polarised): 16 to 24 min each on 16 vCPUs (Intel Xeon), summing to 59 min.", "Together these used 17 vCPU-hours."]}}